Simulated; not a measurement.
{"formula": "Sr2SnO4", "space_group": "P4_2/ncm", "property": "Seebeck coefficient against doping and temperature", "of": {"carriers": "electrons"}, "method": {"name": "Boltzmann equation at a constant relaxation time, on r²SCAN's bands with spin–orbit coupling", "program": "The DFT code and BoltzTraP2 26.3.1", "known_error": "In our only tests with gaps over 1 eV in r²SCAN, on three oxides and TiCoSb, whose gaps reach 2.2 eV, it fell short of all 14 measured coefficients, typically by a third. Our checks add no k-points between the lines that a note describes, so a value can occasionally be off by several times what they show, above all where many bands cross near an edge, as in a supercell."}, "notes": ["Each mass is that of one parabolic band with as many electrons and the same conductivity or Seebeck coefficient.", "The values without an axis are for grains of all orientations side by side.", "While one sign of carrier conducts, the coefficient depends on how the relaxation time changes with energy, and not on its length. The second set of values has scattering in proportion to the density of states, which in doped crystals missed measurements by more, nearly always falling short, and sometimes had the wrong sign.", "The highest power factor is sought among the dopings of 10¹⁷ to 10²¹ per cm³ that give the coefficient the carriers' own sign, and leave the Fermi level within 0.5 eV of the gap.", "Doping only moves the Fermi level in the static crystal's bands, which is crude at 10²¹ per cm³. Phonon drag and polarons are left out, and whether the crystal can be so doped or so heated isn't calculated.", "The remaining notes are on the crystal's structure and ground state.", "The gap in r²SCAN is typically 20 to 30% too narrow, by our tests."], "caution": "Some of these results are doubtful; see the notes after them.", "values": {"net_doping_per_cm3": [1e+18, 1e+19, 1e+20, 1e+21], "seebeck_coefficient_microvolt_per_K": {"300 K": [-377, -189, -57, null], "600 K": [-468, -273, -107, null], "900 K": [-522, -326, -148, null]}, "seebeck_coefficient_with_scattering_by_density_of_states_microvolt_per_K": {"300 K": [-331, -148, -34, null], "600 K": [-419, -226, -70, null], "900 K": [-470, -274, -101, null]}, "seebeck_coefficient_by_axis_microvolt_per_K": {"a": {"300 K": [-377, -189, -58, null], "600 K": [-469, -275, -109, null], "900 K": [-525, -328, -150, null]}, "c": {"300 K": [-375, -187, -54, null], "600 K": [-464, -269, -103, null], "900 K": [-516, -319, -139, null]}}, "conductivity_over_relaxation_time_1e18_per_ohm_m_s": {"300 K": [0.069, 0.69, 6.4, null], "600 K": [0.067, 0.66, 6.3, null], "900 K": [0.064, 0.64, 6.1, null]}, "conductivity_over_relaxation_time_by_axis_1e18_per_ohm_m_s": {"a": {"300 K": [0.076, 0.76, 7.2, null], "600 K": [0.074, 0.74, 7.1, null], "900 K": [0.072, 0.72, 7.0, null]}, "c": {"300 K": [0.055, 0.54, 4.9, null], "600 K": [0.052, 0.51, 4.7, null], "900 K": [0.049, 0.48, 4.5, null]}}, "fermi_level_above_the_conduction_band_bottom_eV": {"300 K": [-0.05, 0.02, 0.18, null], "600 K": [-0.15, -0.02, 0.17, null], "900 K": [-0.28, -0.09, 0.15, null]}, "conductivity_mass_in_electron_masses": {"300 K": [0.41, 0.41, 0.44, null], "600 K": [0.42, 0.42, 0.45, null], "900 K": [0.44, 0.44, 0.46, null]}, "seebeck_mass_in_electron_masses": {"300 K": [0.4, 0.4, 0.42, null], "600 K": [0.41, 0.41, 0.42, null], "900 K": [0.42, 0.42, 0.43, null]}, "highest_power_factor_over_relaxation_time_1e10_W_per_m_K2_s": {"300 K": 2.6, "600 K": 7.4, "900 K": 13}, "doping_at_that_power_factor_per_cm3": {"300 K": 2e+19, "600 K": 7e+19, "900 K": 1e+20}, "seebeck_coefficient_at_that_power_factor_microvolt_per_K": {"300 K": -132, "600 K": -133, "900 K": -130}, "gap_of_these_bands_eV": 3.62}, "structure": {"origin_choice": 2, "cell": {"a": 5.773, "c": 12.502}, "sites": [["Sr", "8i", 0.0116, 0.0116, 0.1468], ["Sn", "4c", 0, 0, 0.5], ["O", "4a", 0.75, 0.25, 0], ["O", "4e", 0.25, 0.25, 0.4753], ["O", "8i", 0.0364, 0.0364, 0.6628]], "relaxed_in": "r²SCAN", "starting_structure": "a calculated one from the Materials Project"}, "ground_state": {"method": "r²SCAN", "program": "dft", "energy_above_hull_meV_per_atom": 0, "magnetic_order": "none"}, "notes_on_the_results": {"notes": ["The bands have a gap of 3.62 eV, against a gap of 3.62 eV without spin–orbit coupling.", "The sums count the calculated bands' states within 1.2 eV of the band edges, with BoltzTraP2's limit on the Fermi function's argument (fd._FD_XMAX) set to 60. For the second set, our script finds the mean squared velocity at each energy in bins of 0.005 meV, on up to eight randomly shifted k-meshes.", "BoltzTraP2 interpolated the bands from 378 k-points that symmetry leaves distinct, and misses further points near the edges by about 1 meV. The crystal's lattice planes lie up to 12.5 Å apart, so each k-point near a band edge was put on a line of 16 across the zone, at right angles to those planes. As a check, the sums were repeated with lines of half as many, and with a Fourier series that is smoother from one line to the next, each time with other random shifts. That changes the given tables of Seebeck coefficients and conductivities by 2% or less, with a coefficient's size taken as at least 86 μV/K and at most 500.", "A null Seebeck coefficient at one doping is where the Fermi level would lie over 0.5 eV beyond the gap, which wasn't calculated.", "The remaining notes are on the crystal's structure and ground state.", "The crystal's relaxation began in space group Pccn with 28 atoms in the primitive cell, and ended within 0.03 Å of the higher symmetry of space group P4_2/ncm."]}, "run_times": {"this_property": ["r²SCAN+SOC single point with band energies, 3 runs (28 atoms, 24 k-points): from 34 s (bands at 29 k-points) to 56 s (bands at 55 k-points) on 16 vCPUs (AMD EPYC), summing to 2.1 min.", "r²SCAN+SOC single point with band energies, 2 runs (28 atoms, 24 k-points): 4.2 min (bands at 151 k-points) and 6.5 min (bands at 150 k-points) on 16 vCPUs (Intel Xeon).", "BoltzTraP2, band interpolation and Boltzmann transport, 3 runs (28 atoms, 27 bands): from 38 s (204 irreducible k-points) to 44 s (378 irreducible k-points) on 4 vCPUs (Intel Xeon), summing to 2.0 min.", "Together these used 3.6 vCPU-hours."]}}